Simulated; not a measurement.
{"formula": "BaLaGe", "space_group": "P4/nmm", "property": "plasma frequency and Fermi velocity", "method": {"name": "r²SCAN", "program": "The DFT code and BoltzTraP2 26.3.1", "known_error": "In our tests on 28 metals, its plasma frequencies missed the measured ones by 13% in the median and were mostly too high, most of all in the magnets Fe and FeSn, at 1.7 and 2.6 times the measured."}, "notes": ["BoltzTraP2 interpolated the bands from 1568 irreducible k-points. The sums over the Fermi surface are at 300 K, without spin–orbit coupling. The plasma frequency is Drude's, unscreened. All electrons are taken to have one mean free path λ, which isn't calculated. Correlations that make electrons heavier are left out.", "These are the figures of the magnetic order that is given, and can change much with that order.", "The remaining notes are on the crystal's structure and ground state.", "r²SCAN can give a metal moments that are too large, or that the real one lacks, and can choose the wrong order."], "caution": "The crystal's structure or ground state is in some doubt; see the notes after the results.", "structure": {"origin_choice": 2, "cell": {"a": 4.942, "c": 8.691}, "sites": [["Ba", "2c", 0.25, 0.25, 0.3669], ["La", "2a", 0.75, 0.25, 0], ["Ge", "2c", 0.25, 0.25, 0.764]], "relaxed_in": "r²SCAN", "starting_structure": "a calculated one from the Alexandria database"}, "values": {"plasma_frequency_eV": 1.52, "rms_fermi_velocity_1e5_m_per_s": 2.83, "resistivity_times_mean_free_path_1e-16_ohm_m2": 67.9, "lowest_plasma_frequency_eV": 0.29, "highest_plasma_frequency_eV": 1.85, "resistivity_times_mean_free_path_along_best_axis_1e-16_ohm_m2": 46.5, "resistivity_times_mean_free_path_along_worst_axis_1e-16_ohm_m2": 825}, "ground_state": {"method": "r²SCAN", "program": "dft", "energy_above_hull_meV_per_atom": 67, "magnetic_order": "antiferromagnetic", "kind_of_order_is_decided_in_this_method": false}, "notes_on_the_results": {"notes": ["The plasma frequency is 1.85 eV in the ab plane and 0.29 along c, with a root mean square of 1.52. On their own k-mesh, these sums have 0.39 states per eV and atom at the Fermi level.", "The resistivity times λ is 46.5 × 10⁻¹⁶ Ω m² in the ab plane and 825 along c, with a harmonic mean of 67.9.", "The remaining notes are on the crystal's structure and ground state.", "The crystal's relaxation began in space group Pmmn with 6 atoms in the primitive cell, and ended within 0.03 Å of the higher symmetry of space group P4/nmm.", "The magnetic order is undecided, since the lowest states are too close to rank with confidence."]}, "run_times": {"this_property": ["r²SCAN single point with band energies, 10 runs (12 atoms, 196 k-points, spin-polarised): from 22 s (bands at 44 k-points) to 1.7 min (bands at 784 k-points) on 16 vCPUs, summing to 10 min.", "BoltzTraP2, band interpolation and Boltzmann transport, 5 runs (12 atoms, 18 bands): from 3 s (44 irreducible k-points) to 13 s (1,568 irreducible k-points) on 4 vCPUs, summing to 30 s.", "Together these used 2.8 vCPU-hours."]}}